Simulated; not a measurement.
{"series": "Al(CH3CH(CH2)CH3)F2* → AlF2* + CH3CH(CH2)CH3* (CH3CH(CH2)CH3 is isobutyl, C4H9), on the clean faces of conductors", "what_changes": "the face", "about": "These values are gathered from the members' own records, and the series may have further members that aren't given here. A pair of members is compared in the methods that have both. The methods disagree on it if two put it in opposite orders, each by more than any stated margin, and it's otherwise too close to tell if one is within that margin. Signs are counted likewise. A percentage is null where the mean size is within the margin. Agreement between methods doesn't show that they're right.", "quantities": [{"quantity": "the reaction's energy, in eV", "methods_and_checks": ["Plane-wave PAW DFT. rev-vdW-DF2 made the structures and vibrations, from starts that learned potentials proposed, and r²SCAN+rVV10, optB88-vdW and RPBE are single points on those structures. optB88-vdW is close kin to rev-vdW-DF2, so their agreement shows little, and RPBE has no dispersion, so it binds large fragments too weakly. A star marks what is adsorbed. Each fragment is alone in its cell on a clean face, where a film that grows is crowded and rough. Energies are electronic, with no zero-point energy unless they say so. Against 9 binding energies of H, O and small molecules on Ru, Rh and Ir, derived from measurements, the mean absolute error was 0.33 eV (29% of the mean size) in rev-vdW-DF2, 0.49 (43%) in r²SCAN+rVV10, 0.33 (29%) in optB88-vdW and 0.29 (25%) in RPBE. In rev-vdW-DF2, all of them were too strong. RPBE's error is mostly that of NH₃ and two alkanes, which it binds too weakly or not at all. In rev-vdW-DF2, 7 differences between them of over 0.2 eV (0.61 on average) were 25% off, and 100% had the right sign. So rev-vdW-DF2 missed our pass mark (0.2 eV and 25%, with differences under 50% off and 85% right in sign). Trends between faces are barely tested. No measured case had a halogen, a precursor or a large ligand, or was on Mo or a compound. In all 26 whole reactions that were checked against tabulated enthalpies (of metal halides, carbonyls and RuO₄), all four methods put the way from the gaseous precursor to the film too far uphill, by a mean 1.6 to 1.9 eV a molecule (47% to 57% of the mean size). Their spread doesn't show this error, and how it's shared among the steps is unknown."], "members": [{"member": "Al₃Ta(110)", "rev-vdW-DF2": 0.84, "r²SCAN+rVV10": 1.0, "optB88-vdW": 0.86, "RPBE": 0.7}, {"member": "Al₃Ti(110)", "rev-vdW-DF2": 0.54, "r²SCAN+rVV10": 0.64, "optB88-vdW": 0.57, "RPBE": 0.42}, {"member": "CoAl(110)", "rev-vdW-DF2": -0.18, "r²SCAN+rVV10": -0.35, "optB88-vdW": 0.02, "RPBE": -0.1}, {"member": "D0₂₃-ZrAl₃(110)", "rev-vdW-DF2": 0.47, "r²SCAN+rVV10": 0.59, "optB88-vdW": 0.49, "RPBE": 0.37}, {"member": "IrAl(110)", "rev-vdW-DF2": -0.18, "r²SCAN+rVV10": -0.25, "optB88-vdW": -0.02, "RPBE": -0.06}, {"member": "NiAl(100)", "rev-vdW-DF2": 0.07, "r²SCAN+rVV10": 0.18, "optB88-vdW": 0.11}, {"member": "NiAl(110)", "rev-vdW-DF2": 0.67, "r²SCAN+rVV10": 0.63, "optB88-vdW": 0.78, "RPBE": 0.76}, {"member": "Ni₂Al₃(10-11)", "rev-vdW-DF2": 0.3, "r²SCAN+rVV10": 0.41, "optB88-vdW": 0.34, "RPBE": 0.35}, {"member": "RhAl(110)", "rev-vdW-DF2": 0.07, "r²SCAN+rVV10": 0.08, "optB88-vdW": 0.21, "RPBE": 0.22}, {"member": "RuAl(100)", "rev-vdW-DF2": 0.78, "r²SCAN+rVV10": 1.2, "optB88-vdW": 0.76, "RPBE": 0.77}, {"member": "RuAl(110)", "rev-vdW-DF2": -0.28, "r²SCAN+rVV10": -0.34, "optB88-vdW": -0.15, "RPBE": -0.14}, {"member": "γ-TiAl(110)", "rev-vdW-DF2": 0.58, "r²SCAN+rVV10": 0.68, "optB88-vdW": 0.6, "RPBE": 0.44}]}, {"quantity": "the barrier, as the rise from the reactants to the highest of them, the top and the products, in eV"}]}